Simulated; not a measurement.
{"formula": "Cs2Al2ZrMo6O24", "space_group": "P-1", "property": "orbital make-up of the electronic states", "method": {"name": "r²SCAN, with Löwdin's projections of the states", "program": "our DFT code", "known_error": "In our tests on 61 crystals, our DFT code and VASP agreed within 0.05 eV on a centre and 1 point on a share nine times in ten, but another choice of orbitals often changes a share by 10 to 60% of itself, and typically moves a centre by 0.1 eV, or by 0.3 for an early metal's d and 0.7 for a metal's p."}, "notes": ["Our DFT code projects the states on free atoms' orbitals, made orthogonal by Löwdin's method, and our own script averages over energy, so counts and shares are approximate.", "A shell's centre is the mean energy of the middle 80% of its filled states, over all its element's atoms, and its marks are the means around their 10% and 90% points. Its count includes its share of the bonds, so a formally empty shell has one too.", "What a shell has below the lowest energy that is counted, as in the 2s bands of N, O and F, is left out, so its count can be short.", "Energies are from the valence-band top, and states are counted down to −12 eV, or −17 for Cs 5p. A shell may have gaps between its marks, so its centre is a mean and needn't be a level. Weight in a distant band can pull a mark far out, and the centre too.", "The shares of the highest filled and the lowest empty state are means over any states that are degenerate with them. Those within 0.3 eV can differ, since a flatter band nearby can outweigh that state.", "The rest of the states lies in shells that aren't named, such as most elements' outer s, or in no orbital, as between the atoms. Most metals' empty p shells aren't projected on, so their neighbours' counts and shares take in part of that weight.", "The empty d shell of Cs isn't projected on, so the other atoms' shares take in part of that weight.", "These states are calculated without spin–orbit coupling, which would split Cs 5p.", "The remaining notes are on the crystal's structure and ground state.", "In a wide-gap oxide of Ti, V, Nb, Ta, Mo or W, the gap in r²SCAN is typically 0 to 15% below the measured edge of absorption, by our tests."], "structure": {"cell": {"a": 8.394, "b": 8.399, "c": 8.642, "alpha": 99, "beta": 99.11, "gamma": 99.37}, "sites": [["Cs", "2i", 0.1739, 0.6711, 0.6778], ["Al", "1a", 0, 0, 0], ["Al", "1e", 0.5, 0.5, 0], ["Zr", "1f", 0.5, 0, 0.5], ["Mo", "2i", 0.2042, 0.7226, 0.1572], ["Mo", "2i", 0.221, 0.19, 0.7248], ["Mo", "2i", 0.3152, 0.2936, 0.2624], ["O", "2i", 0.0235, 0.6004, 0.1686], ["O", "2i", 0.0978, 0.216, 0.5562], ["O", "2i", 0.1077, 0.0919, 0.851], ["O", "2i", 0.1229, 0.1687, 0.1679], ["O", "2i", 0.16, 0.8676, 0.0346], ["O", "2i", 0.281, 0.4729, 0.3647], ["O", "2i", 0.3009, 0.8369, 0.3539], ["O", "2i", 0.3359, 0.611, 0.0636], ["O", "2i", 0.3467, 0.3831, 0.8177], ["O", "2i", 0.3527, 0.0499, 0.667], ["O", "2i", 0.4336, 0.1917, 0.3953], ["O", "2i", 0.4351, 0.336, 0.1171]], "relaxed_in": "r²SCAN", "starting_structure": "a calculated one from the Materials Project"}, "values": {"filled_shells": {"Cs 5p": {"electrons_per_atom": 6.0, "centre_eV": -5.52, "lower_mark_eV": -5.7, "upper_mark_eV": -4.6}, "Al 3p": {"electrons_per_atom": 0.6, "centre_eV": -4.2, "lower_mark_eV": -4.9, "upper_mark_eV": -1.8}, "Zr 4d": {"electrons_per_atom": 1.7, "centre_eV": -3.18, "lower_mark_eV": -4.7, "upper_mark_eV": -1.3}, "Mo 4d": {"electrons_per_atom": 3.4, "centre_eV": -3.56, "lower_mark_eV": -4.8, "upper_mark_eV": -2.3}, "O 2p": {"electrons_per_atom": 4.8, "centre_eV": -1.93, "lower_mark_eV": -4.3, "upper_mark_eV": -0.3}}, "shares_within_0.3_eV_of_the_valence_band_top_percent": {"O 2p": 97, "Mo 4d": 1, "the rest": 2}, "shares_within_0.3_eV_of_the_conduction_band_bottom_percent": {"Mo 4d": 49, "O 2p": 25, "Zr 4d": 20, "Al 3p": 1, "the rest": 5}, "shares_of_the_highest_filled_state_percent": {"O 2p": 97, "Mo 4d": 1, "the rest": 2}, "shares_of_the_lowest_empty_state_percent": {"Mo 4d": 50, "O 2p": 24, "Zr 4d": 19, "the rest": 6}}, "ground_state": {"method": "r²SCAN", "program": "our DFT code", "energy_above_hull_meV_per_atom": 0, "magnetic_order": "none"}, "notes_on_the_results": {"notes": ["The highest energy at which Cs 5p holds most of the states is −5.33 eV, and the next band begins 0.40 eV above that."]}, "run_times": {"this_property": ["Our DFT code, r²SCAN single point with density of states (35 atoms, 3×3×3 k-mesh, 7×7×7 k-mesh for the density of states): 2.4 min on 16 vCPUs (Intel Xeon)."]}}